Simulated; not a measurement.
{"film": "amorphous In–Ga oxide (In:Ga = 2:1)", "defect": "two H in an oxygen vacancy", "method": "Plane-wave PAW DFT in VASP 6.6.1, with the potentials In_d, Ga_d_GW, Zn, O and H, at 450 eV, in a periodic amorphous cell of about 72 metal atoms, made self-consistent at the one k-point (¼, ¼, ¼). Each run begins with a rough one in PBEsol, which in a charged cell gives a BRMIX warning, as it starts from neutral atoms. Every run is a single point at a structure that r²SCAN relaxed in our DFT code, in a cell that a learned potential had quenched. A defect's structure is a minimum from a search about one site. It needn't be the lowest there, nor its charge the stable one. The cell has one defect for about 100 O, and a uniform background cancels any charge. Its O are matched to the perfect film's by the least movement, which also names any vacant site, and a distance from the defect is from the nearest of that site and its H. r²SCAN and LAK are meta-GGAs, and HSE06 is a screened hybrid. A quadrupole coupling, as NMR sees it, is C_Q = eQV_zz/h, where V_zz is the largest principal value in size of the electric field gradient at the nucleus, with the atoms at rest and no spin. η is that tensor's asymmetry, from 0 to 1, and near 1 the sign of C_Q means little. Q is 2.85783 for ²H, −25.58 for ¹⁷O, 772 for ¹¹⁵In, 107 for ⁷¹Ga and 122 for ⁶⁷Zn, in mb (Pyykkö, Mol. Phys. 116, 1328, 2018), the last good to 8%. The cores are frozen, so their polarisation is left out. The atoms described are any H, any hydroxyl's O, the nearest metal to any H on metal and, where electrons are trapped, the nearby metal or pair of metals whose spheres gain most s electrons in r²SCAN. Beside an H, those must also match the metals that hold the electrons in our DFT code. If that leaves no O or no metal, the most changed one is added, which is that within 4 Å whose 1s level the defect moves most, up or down. In, Ga and Zn count as bonded to O within 2.65, 2.35 and 2.5 Å, and to H within 2.45, 2.2 and 2.25, and H to O within 1.3.", "film's_making": "The film is modelled by 8 cubic, periodic and stoichiometric cells of 180 atoms, with no surface and no hydrogen of their own. A learned potential cooled each from a melt, at 10 K/ps from 1,900 to 700 K, at no pressure. r²SCAN relaxed the cells to zero pressure, though a cube keeps a shear stress of about 1 GPa, and aged them: it put a vacancy (neutral, and +2) or a proton at each O, or a hydride beside each metal atom, relaxed, undid that and relaxed again, and kept any form that was over 0.04 eV lower with no O–O or metal–metal bond. A wider search can still find lower ones. A sputtered or ALD film isn't made so, and its structure may differ.", "known_errors": "Against PySCF's r²SCAN with all electrons in 11 small molecules, the gradients at In, Ga and Zn were on average 10 to 12% too small with the usual potentials, and 2 to 4% with semicore ones, which free the next s and p shells. With either they were about 4% too small at O, and 3% too large at H. In four cells of amorphous InGaZnO₄, semicore potentials raised In's by 10%, Ga's by 9% and Zn's by 4%. No value here is corrected for that. In five defects' cells with the usual potentials, a cutoff of 600 eV or four k-points moved an element's in r²SCAN by under 1% on average. No larger cell was tried, and no second code has repeated a film.", "lab_check": "Against seven measured couplings of Zn, Ga and O in crystalline oxides and hydroxides, r²SCAN's median miss was 20%, which misses our bar of 15%, LAK's 20% and HSE06's 18%. r²SCAN's were 20 to 26% too small at three Ga, 43% at the one Zn, and up to 17% too large at three O. With semicore potentials, which we tried afterwards, its median miss was 18%. We found none at In or H, or in a film.", "series": "Quadrupole couplings: pairs of H in oxygen vacancies in amorphous In–Ga oxide (In:Ga = 2:1)", "cell": {"name": "cell 7, site 164", "atoms_with_no_defect": "In48 Ga24 O108", "side_Å": 13.21, "film's_density_g/cm³": 6.44}, "charge": "0", "hydrogen_is": "two H on metals", "metals_about_the_vacant_site_in_the_perfect_film": "InGa2", "atoms_within_4_Å_of_the_defect_or_described_below,_by_their_numbers_in_this_cell,_xyz_in_Å": "the vacant site: -0.60 -0.63 -0.26; H 179: 0.00 0.00 0.00; H 180: -1.13 -1.54 -0.57; Ga 62: 0.36 0.95 -1.15; Ga 58: 0.28 -2.35 0.12; In 1: -2.07 -2.42 -1.95; In 28: -1.34 0.34 1.83; O 92: 0.31 -3.08 -1.75; O 83: -0.47 -1.90 1.81; O 132: -2.56 -3.56 -0.04; O 114: -1.41 2.11 0.37; O 153: 0.43 1.29 2.21; O 101: 2.00 -1.68 0.26; O 117: 1.59 -0.13 -2.16; O 98: 1.51 2.33 -0.59; O 128: -3.26 -0.23 0.89; O 148: -1.14 -1.33 -3.51; O 75: -0.71 1.65 -2.47; O 85: -4.03 -1.54 -2.01; In 29: -3.98 -2.23 0.89; Ga 64: 2.91 -1.00 -1.16; O 113: 0.50 -4.15 0.71; In 13: 0.58 3.14 1.27; In 19: -1.51 -4.15 1.73; In 26: 0.88 -2.12 -3.52; O 129: 3.13 0.82 1.96; O 104: -3.19 -4.10 -2.59; O 134: -3.57 1.28 -1.83; In 42: 3.03 -1.39 2.02; In 23: -2.19 2.86 -1.56; O 95: -3.06 -2.93 2.58", "nuclei": [{"nucleus": "²H of atom 179", "is": "an H on metal", "neighbours_(and_how_many_O_each_metal_has)": "Ga at 1.53 Å (3 O), In at 2.29 Å (6 O); nearest O at 2.57 and 2.59 Å; H at 2.00 Å", "C_Q_MHz": {"r²SCAN": 0.089, "LAK": 0.093, "HSE06": 0.09}, "η": {"r²SCAN": 0.23, "LAK": 0.24, "HSE06": 0.23}}, {"nucleus": "²H of atom 180", "is": "an H on metal", "neighbours_(and_how_many_O_each_metal_has)": "Ga at 1.77 Å (4 O), In at 1.88 Å (5 O); nearest O at 2.42 and 2.50 Å; H at 2.00 Å", "C_Q_MHz": {"r²SCAN": 0.047, "LAK": 0.049, "HSE06": 0.049}, "η": {"r²SCAN": 0.56, "LAK": 0.55, "HSE06": 0.55}}, {"nucleus": "¹⁷O of atom 132", "is": "the most changed O within 4 Å", "neighbours_(and_how_many_O_each_metal_has)": "In at 2.14 Å (6 O), In at 2.16 Å (5 O), In at 2.17 Å (6 O), In at 2.27 Å (5 O)", "from_the_defect_Å": 2.53, "in_the_perfect_film": "In at 2.17 Å (5 O), In at 2.18 Å (6 O), In at 2.18 Å (5 O), In at 2.29 Å (6 O)", "moved_from_there_Å": 0.24, "in_the_perfect_film_in_r²SCAN": {"C_Q_MHz": -2.14, "η": 0.89}, "C_Q_MHz": {"r²SCAN": 2.51, "LAK": 2.31, "HSE06": 2.66}, "η": {"r²SCAN": 0.46, "LAK": 0.5, "HSE06": 0.44}}, {"nucleus": "⁷¹Ga of atom 62", "is": "the nearest metal to an H on metal", "neighbours": "O at 1.84, 1.88 and 1.92 Å; H at 1.53 Å; nearest metal In at 3.15 Å", "from_the_defect_Å": 1.53, "in_the_perfect_film": "O at 1.86, 1.86, 1.92, 1.97 and 2.35 Å; nearest metal In at 3.15 Å", "moved_from_there_Å": 0.24, "in_the_perfect_film_in_r²SCAN": {"C_Q_MHz": 19.5, "η": 0.87}, "C_Q_MHz": {"r²SCAN": -28.0, "LAK": -28.0, "HSE06": -28.5}, "η": {"r²SCAN": 0.57, "LAK": 0.58, "HSE06": 0.57}}, {"nucleus": "⁷¹Ga of atom 58", "is": "the nearest metal to an H on metal", "neighbours": "O at 1.86, 1.91, 1.91 and 2.00 Å; H at 1.77 Å; nearest metal In at 3.01 Å", "from_the_defect_Å": 1.77, "in_the_perfect_film": "O at 1.84, 1.90, 1.94, 1.96 and 2.00 Å; nearest metal In at 3.00 Å", "moved_from_there_Å": 0.14, "in_the_perfect_film_in_r²SCAN": {"C_Q_MHz": 8.9, "η": 0.4}, "C_Q_MHz": {"r²SCAN": 6.9, "LAK": 7.1, "HSE06": -7.1}, "η": {"r²SCAN": 0.94, "LAK": 0.85, "HSE06": 0.99}}], "other_atoms_within_4_Å": {"columns": "the atom (and its neighbours), its distance from the defect in Å, C_Q in MHz in the perfect film in r²SCAN, the same here in r²SCAN, LAK and HSE06, and η here in r²SCAN", "rows": ["In 1 (5 O and 1 H, was 5 O) 1.88 252 195 193 206 0.94", "In 28 (6 O and 1 H, was 7 O) 2.29 -163 -189 -190 -199 0.58", "O 92 (In3Ga) 2.41 -2.04 -2.43 -2.24 -2.57 0.72", "O 83 (In3Ga) 2.44 3.18 3.38 3.16 3.55 0.92", "O 114 (In4, was In4Ga) 2.57 2.13 1.55 1.41 1.70 0.61", "O 153 (In3) 2.59 5.70 5.97 5.50 6.26 0.25", "O 101 (InGa2) 2.62 5.72 5.98 5.57 6.22 0.12", "O 117 (InGa3) 2.68 2.39 2.22 2.10 2.33 0.41", "O 98 (In3Ga) 2.84 2.05 1.49 1.36 1.55 0.43", "O 128 (In3Ga) 2.90 3.23 3.34 3.15 3.44 0.90", "O 148 (In3) 2.95 4.68 4.55 4.21 4.82 0.69", "O 75 (In2Ga) 3.05 4.24 4.64 4.35 4.85 0.58", "O 85 (In3) 3.24 3.88 3.98 3.72 4.18 0.42", "In 29 (5 O) 3.27 181 206 203 216 0.58", "Ga 64 (4 O) 3.29 14.3 14.7 14.8 15.3 0.62", "O 113 (In3Ga) 3.33 -2.79 2.86 -2.72 3.02 0.98", "In 13 (6 O) 3.43 172 199 198 208 0.72", "In 19 (6 O) 3.50 -187 -228 -226 -240 0.88", "In 26 (6 O) 3.62 221 -233 -232 -247 0.94", "O 129 (In3Ga) 3.78 -2.72 -2.80 -2.64 -2.93 0.42", "O 104 (In4) 3.85 1.53 1.78 1.71 -1.86 0.94", "O 134 (In2Ga) 3.86 5.48 5.46 4.97 5.76 0.12", "In 42 (5 O) 3.90 172 165 165 175 0.77", "In 23 (6 O) 3.92 -141 -131 -130 -138 0.97", "O 95 (In2Ga) 3.95 4.98 5.07 4.72 5.29 0.45"]}, "run_times": ["r²SCAN ground state, with core levels and field gradients, in VASP, 2 runs (180 to 181 atoms): 458 to 745 s each on 16 vCPUs (AMD EPYC).", "LAK ground state, with core levels and field gradients, in VASP (181 atoms): 903 s on 16 vCPUs (AMD EPYC).", "HSE06 ground state, with core levels and field gradients, in VASP (181 atoms): 3,138 s on 16 vCPUs (AMD EPYC)."]}